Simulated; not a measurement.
{"formula": "Ag2HgBr3Cl", "space_group": "Cm", "property": "electric field gradients and quadrupole couplings", "method": {"name": "r²SCAN+rVV10", "program": "dft", "known_error": "These runs use's own PAW data, which differ from the ground state's."}, "notes": ["The gradients are for atoms at rest. Vzz is the tensor's principal value of largest size. A coupling is the size of eQVzz/h, for the isotope's tabulated quadrupole moment Q (Stone, IAEA, INDC(NDS)-0833, 2021). A site's number counts its element's sites in the structure's order.", "Spin–orbit coupling is left out, which can move the gradients at and beside Hg. In our tests it moved some heavy elements' by next to nothing, and Bi's in Bi₂Se₃ by over half.", "We haven't compared a gradient at Hg with measurement, so the known error doesn't cover it.", "The remaining notes are on the crystal's structure and ground state.", "r²SCAN+rVV10 puts Cu's and Ag's filled d levels too high, so such a compound's gap is typically 1 to 2 eV too narrow, and can close."], "caution": "The crystal's structure or ground state is in some doubt; see the notes after the results.", "structure": {"cell": {"a": 13.982, "b": 4.215, "c": 6.859, "beta": 115.16}, "sites": [["Ag", "2a", 0, 0, 0], ["Ag", "2a", 0.2506, 0, 0.2409], ["Hg", "2a", 0.525, 0, 0.5512], ["Br", "2a", 0.3877, 0, 0.7144], ["Br", "2a", 0.6305, 0, 0.3166], ["Br", "2a", 0.8796, 0, 0.2244], ["Cl", "2a", 0.1368, 0, 0.8126]], "relaxed_in": "r²SCAN+rVV10", "starting_structure": "a calculated one from the Open Quantum Materials Database"}, "values": {"sites": {"Ag1": {"Vzz_1e21_V_per_m2": -3.97, "asymmetry": 0.36}, "Ag2": {"Vzz_1e21_V_per_m2": 1.14, "asymmetry": 0.14}, "Hg": {"Vzz_1e21_V_per_m2": -26.9, "asymmetry": 0.13, "Vzz_axis": "towards a neighbouring Br", "isotope": "201Hg", "quadrupole_coupling_size_MHz": 252, "highest_NQR_line_MHz": 126}, "Br1": {"Vzz_1e21_V_per_m2": 26.0, "asymmetry": 0.3, "isotope": "79Br", "quadrupole_coupling_size_MHz": 194, "highest_NQR_line_MHz": 98.6}, "Br2": {"Vzz_1e21_V_per_m2": 29.5, "asymmetry": 0.55, "isotope": "79Br", "quadrupole_coupling_size_MHz": 220, "highest_NQR_line_MHz": 115}, "Br3": {"Vzz_1e21_V_per_m2": -9.28, "asymmetry": 0.22, "isotope": "79Br", "quadrupole_coupling_size_MHz": 69.3, "highest_NQR_line_MHz": 34.9}, "Cl": {"Vzz_1e21_V_per_m2": -5.21, "asymmetry": 0.68, "isotope": "35Cl", "quadrupole_coupling_size_MHz": 10.3, "highest_NQR_line_MHz": 5.53}}}, "ground_state": {"method": "r²SCAN+rVV10", "program": "dft", "energy_above_hull_meV_per_atom": 25, "magnetic_order": "none"}, "notes_on_the_results": {"notes": ["The remaining notes are on the crystal's structure and ground state.", "The crystal's relaxation moved far from the starting structure.", "The crystal's relaxation began in space group P1 with 7 atoms in the primitive cell, and ended within 0.03 Å of the higher symmetry of space group Cm."]}, "run_times": {"this_property": ["r²SCAN+rVV10 single point with electric field gradients (7 atoms, 225 k-points): 3.0 min on 4 vCPUs (Intel Xeon)."]}}